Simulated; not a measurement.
{"formula": "CsRbSnCl6", "space_group": "P312", "property": "relaxed structure and formation energy", "method": {"name": "r²SCAN+rVV10", "program": "dft"}, "notes": ["A learned potential took the relaxation's first steps, and DFT finished it. No distortion of lower symmetry was looked for, except any that an order of spins or orbitals brings, so the crystal may be unstable against one.", "The values with spin–orbit coupling rest on a further run, with no atom moved. All the others leave it out.", "The hull is built from a list of measured and predicted phases of these elements, in the same method. Most of those were relaxed by a learned potential and then loosely by DFT, which in a few left the potential's cell as it was.", "The formation energy is relative to bcc Cs, bcc Rb, grey Sn and Cl₂ molecules.", "Our list of phases has no other structure of this formula, so none was compared.", "The gap of a halide in r²SCAN+rVV10 is typically 25 to 35% too narrow, by our tests."], "values": {"formation_energy_eV_per_atom": -1.736, "energy_above_hull_meV_per_atom": 122, "cohesive_energy_eV_per_atom": 3.17, "band_gap_eV": 3.5, "gap_is_direct": false, "least_direct_gap_eV": 3.51, "density_g_per_cm3": 2.72, "volume_Å3_per_atom": 37.25, "magnetic_order": "none", "formation_energy_with_spin_orbit_eV_per_atom": -1.734, "band_gap_with_spin_orbit_eV": 3.49, "least_direct_gap_with_spin_orbit_eV": 3.5, "dimensions_of_bonding": 3, "is_polar": false, "nearest_neighbours_Å": {"Sn–Cl": 2.45, "Rb–Cl": 3.23, "Cs–Cl": 3.44}, "neighbours": {"Cs": "6 Cl at 3.44 Å [CsCl₆ octahedron, angles 74 to 98°]", "Rb": "6 Cl at 3.23 Å", "Sn": "6 Cl at 2.45 Å [SnCl₆ octahedron]", "Cl": "1 Sn at 2.45 Å, 1 Rb at 3.23 Å and 1 Cs at 3.44 Å"}, "lowest_mixture_of_other_formulas": [{"formula": "Cs2SnCl6", "space_group": "Fm-3m", "share_of_atoms": 0.5, "formation_energy_eV_per_atom": -1.883, "structure_is_from": "the Materials Project"}, {"formula": "Rb2SnCl6", "space_group": "Fm-3m", "share_of_atoms": 0.5, "formation_energy_eV_per_atom": -1.834, "structure_is_from": "the Materials Project"}], "energy_above_that_mixture_meV_per_atom": 122}, "structure": {"cell": {"a": 7.746, "c": 6.452}, "sites": [["Cs", "1a", 0, 0, 0], ["Rb", "1d", "1/3", "2/3", 0.5], ["Sn", "1f", "2/3", "1/3", 0.5], ["Cl", "6l", 0.4102, 0.0741, 0.7204]], "relaxed_in": "r²SCAN+rVV10", "before_relaxation": {"source": "a calculated one from the Alexandria database", "space_group": "P312", "cell": {"a": 7.829, "c": 6.969}, "sites": [["Cs", "1a", 0, 0, 0], ["Rb", "1d", "1/3", "2/3", 0.5], ["Sn", "1f", "2/3", "1/3", 0.5], ["Cl", "6l", 0.4082, 0.0751, 0.7066]]}}, "notes_on_the_results": {"notes": ["No moments survive from a start with parallel spins.", "The band gap is indirect, from a point near k = (0.55, −0.11, 0.24) to Γ. The least direct gap lies at Γ. Here k is in the reciprocal axes of the conventional cell."], "on_the_method": {"known_error": "On compounds with a large volume per atom in our tests, it missed measured formation enthalpies by 0.06 eV per atom and volumes by 1.7% on average. Its competing phases and elements may have used any of our builds. Put on one zero, their energies agreed within 0.13 meV per atom in nine of ten, but about one magnetic run in fifty ended in another state."}}, "run_times": {"relaxation_and_ground_state": ["The learned potential PET-MAD, first guess at the structure, which DFT may not use (9 atoms): 10 s on 4 vCPUs (Intel Xeon).", "r²SCAN+rVV10 single point, 2 runs (9 atoms): 8 s (3×3×3 k-mesh) and 20 s (36 k-points, spin-polarised) on 4 vCPUs (Intel Xeon).", "r²SCAN+rVV10 relaxation (9 atoms, 36 k-points, 7 steps): 21 s on 4 vCPUs (Intel Xeon).", "r²SCAN+rVV10 relaxation (9 atoms, 150 k-points, 2 steps): 8 s on 16 vCPUs (Intel Xeon).", "r²SCAN+rVV10 single point with band energies, 2 runs (9 atoms, 36 k-points): 15 s (bands at 14 k-points) and 19 s (bands at 45 k-points) on 4 vCPUs (Intel Xeon).", "r²SCAN+rVV10+SOC single point with band energies (9 atoms, 3×3×3 k-mesh, bands at 9 k-points): 6 s on 16 vCPUs (Intel Xeon).", "Together these used 9.9 vCPU-minutes."]}}